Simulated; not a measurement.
{"formula": "CuInF6", "space_group": "R-3", "property": "electric field gradients and quadrupole couplings", "method": {"name": "r²SCAN", "program": "dft", "known_error": "In our tests on 74 crystals, none a known magnet or with a U, 83 quadrupole couplings lay typically 10% from the measured ones, but small ones can be far off, and in four salts with nearly degenerate d orbitals Fe's Mössbauer splittings were mostly 1.6 to 3 times too large."}, "notes": ["The gradients are for atoms at rest. Vzz is the tensor's principal value of largest size. A coupling is the size of eQVzz/h, for the isotope's tabulated quadrupole moment Q (Stone, IAEA, INDC(NDS)-0833, 2021).", "Spin–orbit coupling is left out, which can move the gradients at and beside In. In our tests it moved some heavy elements' by next to nothing, and Bi's in Bi₂Se₃ by over half.", "The gradients are those of the magnetic state, whose order, uneven filling of the orbitals or slight distortion can give a site a gradient or an asymmetry that the structure's symmetry forbids. Where it makes a site's atoms differ, the largest is given. An NQR line leaves out the hyperfine field of that order, which would split it.", "The remaining notes are on the crystal's structure and ground state.", "r²SCAN can choose the wrong magnetic order, or give one to a crystal that really has none."], "caution": "The crystal's structure or ground state is in some doubt; see the notes after the results.", "values": {"sites": {"Cu": {"Vzz_1e21_V_per_m2": 0.084, "asymmetry": 0.0, "Vzz_axis": "along c", "isotope": "63Cu", "quadrupole_coupling_size_MHz": 0.445, "highest_NQR_line_MHz": 0.223}, "In": {"Vzz_1e21_V_per_m2": -0.91, "asymmetry": 0.0, "isotope": "115In", "quadrupole_coupling_size_MHz": 17.0, "highest_NQR_line_MHz": 2.83}, "F": {"Vzz_1e21_V_per_m2": 15.6, "asymmetry": 0.35}}}, "structure": {"cell": {"a": 5.01, "c": 13.77}, "sites": [["Cu", "3a", 0, 0, 0], ["In", "3b", 0, 0, 0.5], ["F", "18f", 0.0216, 0.3663, 0.7462]], "relaxed_in": "r²SCAN", "starting_structure": "a calculated one, made by putting other elements into a structure from the Materials Project or the Crystallography Open Database and relaxing it with the learned potential PET-OMat"}, "ground_state": {"method": "r²SCAN", "program": "dft", "energy_above_hull_meV_per_atom": 9, "magnetic_order": "antiferromagnetic"}, "notes_on_the_results": {"notes": ["By Löwdin's projections, Cu's d orbitals hold 8.74 electrons, and dxy + dx²−y² − (dxz + dyz)/2 − dz² is +0.01, with z along the axis of Vzz. These counts move charge from anions to cations, so they compare only between sites with like neighbours, and to about 0.03 electron. A positive imbalance makes Vzz more positive, but uneven p orbitals, which aren't counted, often outweigh it.", "The remaining notes are on the crystal's structure and ground state.", "Without a U, the gap in r²SCAN of a compound with moments on an open d shell can be several times too narrow."]}, "run_times": {"this_property": ["r²SCAN single point with electric field gradients (16 atoms, 256 k-points, spin-polarised): 9 s on 16 vCPUs (AMD EPYC).", "r²SCAN single point (16 atoms, 256 k-points, spin-polarised): 13 s on 16 vCPUs (AMD EPYC).", "Together these used 5.9 vCPU-minutes."]}}